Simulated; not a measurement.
{"formula": "MnRh3Al2", "space_group": "P4/mmm", "property": "altermagnetism and spin splitting", "method": {"name": "r²SCAN", "program": "dft", "known_error": "Its classing of a given order agreed with a second analysis for all 137 antiferromagnets in our tests, so it is as sure as the calculated order and structure."}, "notes": ["The remaining notes are on the crystal's structure and ground state.", "r²SCAN can give a metal moments that are too large, or that the real one lacks, and can choose the wrong order."], "values": {"is_altermagnet": false, "largest_spin_moment_within_a_sphere_μB": 3.98}, "structure": {"cell": {"a": 2.998, "c": 9.016}, "sites": [["Mn", "1a", 0, 0, 0], ["Rh", "1d", 0.5, 0.5, 0.5], ["Rh", "2h", 0.5, 0.5, 0.1758], ["Al", "2g", 0, 0, 0.3322]], "relaxed_in": "r²SCAN", "starting_structure": "a calculated one from the Alexandria database"}, "ground_state": {"method": "r²SCAN", "program": "dft", "energy_above_hull_meV_per_atom": 15, "magnetic_order": "antiferromagnetic"}, "notes_on_the_results": {"notes": ["In the calculated order, spins are parallel out to 8.99 Å, and opposed in all of the Mn–Mn pairs at 9.02 Å and in none at 9.48 Å. The real crystal's pattern can be another.", "It isn't an altermagnet, since a translation takes one spin's atoms to the other's, which makes the two spins' bands the same at every k-point. None of the orders that were searched is one.", "The remaining notes are on the crystal's structure and ground state.", "The crystal lies 15 meV per atom above another structure of this formula, one built by analogy with a form of MnNi₃Al₂, in space group P-3m1."]}}